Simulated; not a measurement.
{"formula": "CaSn(BO3)2", "space_group": "R-3", "property": "point defect", "of": {"defect": "La on Ca's site"}, "method": {"name": "r²SCAN supercell at one k-point, searched from several starting structures in PBEsol, corrected for its size, and set against HSE06's band edges", "program": "VASP 6.6.1, with our DFT code for the band edges and the permittivity, and pydefect 0.10.1 for the correction"}, "notes": ["Charges from +1 to −1 were calculated, in a supercell of 80 atoms whose images lie 9.7 Å apart. There, at one mean-value k-point, away from Γ, VASP relaxed eleven defect structures with PBEsol, and then, with r²SCAN, the best at each charge that the defect held. A relaxation stops, often at its first step in the second functional, once it is predicted to gain under 4 meV more in the first or 8 meV in the second, and that gain is counted. One that runs out of steps may have up to 50 meV left. The size correction (after Kumagai and Oba) uses a static permittivity of 7.6 to 9.0 by axis.", "Where La has a partly filled d or f shell, its levels are less sure, since r²SCAN misplaces such a shell.", "The remaining notes are on the crystal's structure and ground state.", "The gap in r²SCAN is typically 20 to 30% too narrow, by our tests."], "caution": "Some of these results are doubtful; see the notes after them.", "values": {"host_band_gap_eV": 5.88, "stable_charges": null, "transition_levels": [{"charges": "+1/0", "above_valence_band_eV": null, "below_conduction_band_eV": null}, {"charges": "0/-1", "above_valence_band_eV": null, "below_conduction_band_eV": null}], "formation_energy_with_fermi_level_at_valence_band_top_eV": {"+1": -3.16, "0": null, "-1": 6.52}, "formation_energy_with_fermi_level_in_mid_gap_eV": -0.22, "growth_for_these_energies": {"favours_the_defect": "most", "chemical_potentials_from_elements_at_0_K_eV": {"La": -5.9, "Ca": -4.68}, "in_equilibrium_with": ["elemental Sn", "solid SnO₂ from the Materials Project", "solid LaBO₃ from the Materials Project", "solid CaLa₂B₁₀O₁₉ from the Materials Project"]}, "unpaired_electrons": {"+1": 0, "0": 1, "-1": 0}}, "structure": {"cell": {"a": 4.868, "c": 16.104}, "sites": [["Ca", "3a", 0, 0, 0], ["Sn", "3b", 0, 0, 0.5], ["B", "6c", 0, 0, 0.2396], ["O", "18f", 0.0292, 0.7331, 0.2419]], "relaxed_in": "r²SCAN", "starting_structure": "a measured one from the Crystallography Open Database"}, "ground_state": {"method": "r²SCAN", "program": "our DFT code", "energy_above_hull_meV_per_atom": 0, "magnetic_order": "none"}, "notes_on_the_results": {"notes": ["Aligned by the mean electrostatic potential, HSE06's valence-band top lies 0.85 eV below r²SCAN's, and its conduction-band bottom 0.27 eV above r²SCAN's, whose gap is 4.75 eV with the supercell's settings. These values leave out spin–orbit coupling, which hardly changes the ground state's gap. Unless it is said below, a deep level stays put while those edges move, so its depth changes by that edge's shift.", "The charges' crossing (+1/−1) lies 4.84 eV above the valence-band top.", "At a charge of +1, it has 6 O at 2.42 Å, where Ca had 6 O at 2.37 Å. At a charge of −1, it has 7 O at 2.29 to 2.52 Å, where Ca had 6 O at 2.37 Å, and one O atom has moved 1.1 Å off its site. At a charge of 0 the defect has the localised electron. 44% of its orbital is on one Sn, with 35% in all on four O nearby. The Sn's 6 bonds to O, of 2.03 to 2.08 Å, lengthen by between 0.06 and 0.38 Å.", "The following capture's numbers are only for information, and aren't settled, since the energy of one of its two charges isn't. At a charge of 0 the defect can capture a hole from the valence-band top, which frees 4.64 eV. The atoms then move, by 4.0 amu^½ Å in mass-weighted distance, and give 1.92 eV to phonons, so the emission peaks at 2.71 eV. Of that relaxation, 0.36 eV is the correction for the cell's size, mostly for the ions' polarisation beyond it. The motion and its forces are only those within the cell. By the forces that set off that motion, the phonons' mean energy is 64 meV, and so the Huang–Rhys factor is 30. That makes the band 0.83 eV wide at half its height in the cold, and 0.90 eV at 300 K. The two states' parabolas cross 0.96 eV up, which is the classical barrier to capture without light. Any error in HSE06's gap passes into these energies.", "At a charge of 0 the electron is loosely trapped. In our tests such ones came out up to 1.1 eV deeper than in HSE06, so that charge's energy and levels aren't settled.", "These numbers aren't settled, and are only for information. The charges that came out stable are +1, 0 and −1. With the Fermi level at the valence-band top, the formation energy came out at 1.48 eV at a charge of 0. A localised carrier's energy is from an orbital of the distorted cell without it, and moves with its band edge from r²SCAN to HSE06. Counted from the valence-band top, the runs put the level (+1/0) at 4.64 eV and the level (0/−1) at 5.04 eV.", "O₂ is taken as no richer than at 1000 K and 1 bar, and all else is at 0 K. With the Fermi level less than 3.16 eV above the valence-band top its energy is below zero, so it would form until it had pushed the Fermi level back.", "Only the nearest neighbours are listed, so longer bonds may be left out. HSE06 often makes so wide a gap too narrow, by a few tenths of an eV or, in the widest, by over 2 eV, so levels may lie further from one edge or both than is given, and one just inside the true gap may be missed. The edges' error also passes into the formation energies of charged states, and of those with a shallow or localised carrier."], "on_the_method": {"known_error": "Twenty donors' levels were 0.15 eV from measured ones on average, but the seven deeper than 0.1 eV were 0.4 off and the worst 1.4; formation energies were 0.5 eV off for Schottky and Frenkel pairs, nearly all in halides, and a like calculation of neutral oxygen vacancies was 0.8 eV off."}}, "run_times": {"this_property": ["Our DFT code, r²SCAN single point (10 atoms, 98 k-points): 6 s on 4 vCPUs (AMD EPYC).", "Our DFT code, HSE06 single point (10 atoms, 4×4×4 k-mesh): 11 s on 16 vCPUs (AMD EPYC).", "Our DFT code, r²SCAN single point with band energies (10 atoms, 196 k-points, bands at 4 k-points): 8 s on 4 vCPUs (AMD EPYC).", "Our DFT code, r²SCAN DFPT Γ-point phonons, permittivity and Born charges with their ground state (10 atoms, 98 k-points, further k-points of its own for the field's response): 12 s on 16 vCPUs (AMD EPYC).", "pydefect, finite-size charge corrections, 14 runs: 2 to 3 s each on 4 vCPUs (Intel Xeon), summing to 39 s.", "Its runs, timed or not, include those on the perfect crystal, and any on an element, but not those behind its hull of competing phases."]}}